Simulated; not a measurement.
{"formula": "CoWTeO6", "space_group": "P2_12_12", "property": "band gap", "method": {"name": "HSE06, without phonons or spin–orbit coupling, but for the values that name the coupling", "program": "dft", "known_error": "In our tests on 44 magnetic insulators of 3d metals, HSE06 missed the measured gap, mostly an edge of absorption, by 0.7 eV on average, and was usually too wide."}, "notes": ["Excitations within a partly filled d shell can absorb light far below this gap.", "That is with the moments along c, and is only an estimate, since a magnet's band edges may be other states in the two methods.", "Coordinates of k are in the reciprocal axes of the conventional cell.", "The remaining notes are on the crystal's structure and ground state.", "r²SCAN+U+rVV10 can choose the wrong magnetic order, or give one to a crystal that really has none."], "structure": {"cell": {"a": 5.071, "b": 5.213, "c": 8.72}, "sites": [["Co", "2a", 0, 0, 0.0214], ["W", "2b", 0, 0.5, 0.6922], ["Te", "2b", 0, 0.5, 0.2528], ["O", "4c", 0.1613, 0.2894, 0.571], ["O", "4c", 0.2192, 0.6838, 0.1114], ["O", "4c", 0.2464, 0.1883, 0.2025]], "relaxed_in": "r²SCAN+U+rVV10 (U = 2.3 eV on Co and 3 eV on W)", "starting_structure": "a calculated one from the Open Quantum Materials Database"}, "values": {"band_gap_eV": 4.08, "gap_type": "indirect", "valence_top_at": "Γ", "conduction_bottom_at": "zone-boundary point k = (0.5, 0, 0.5)", "least_direct_gap_eV": 4.25, "least_direct_gap_at": "zone-boundary point k = (0.5, 0, 0)", "band_gap_with_spin_orbit_eV": 4.03, "sizes_of_the_largest_moments_within_atomic_spheres_μB": {"Co": 2.63}}, "ground_state": {"method": "r²SCAN+U+rVV10", "program": "dft", "energy_above_hull_meV_per_atom": 57, "band_gap_eV": 3.31, "band_gap_with_spin_orbit_eV": 3.26, "magnetic_order": "antiferromagnetic"}, "notes_on_the_results": {"notes": ["The gap with spin–orbit coupling is HSE06's, less the 0.05 eV that the coupling takes from the gap in r²SCAN+U+rVV10 on this structure."]}, "run_times": {"this_property": ["HSE06 single point with band energies (18 atoms, 24 k-points, bands at 5 k-points, spin-polarised): 41 s on 16 vCPUs (AMD EPYC)."]}}